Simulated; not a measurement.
{"series": "XPS lines: the Ge vacancy in a stack of SiO₂ on strained Si₀.₇₅Ge₀.₂₅(001), by its depth at interface 1, strained Si₀.₇₅Ge₀.₂₅(001) under SiO₂", "what_changes": "its depth. The atom with the hole differs too, as each member says", "about": "These values are gathered from the members' own records, and the series may have further members that aren't given here. A pair of members is compared in the methods that have both. The methods disagree on it if two put it in opposite orders, each by more than any stated margin, and it's otherwise too close to tell if one is within that margin. Signs are counted likewise. A percentage is null where the mean size is within the margin. Agreement between methods doesn't show that they're right.", "quantities": [{"quantity": "the change that the defect makes in an atom's Ge 2p binding energy, in eV, with the defect in charge 0", "methods_and_checks": ["XPS binding energies by ΔSCF in VASP 6.6.1, with plane waves to 420 eV and PAW potentials, in the screened hybrid HSE06, the meta-GGA r²SCAN and the GGA PBEsol, each self-consistent. A binding energy is the total energy with one core electron taken from one atom, less the ground state's, with the atoms held. The valence electrons relax about the hole. The hole is spherical and has no spin, and the other core electrons are frozen, so there are no multiplets, spin–orbit splittings, satellites or widths. The structures were relaxed beforehand in our DFT code's HSE06. The runs have the one k-point (¼, ¼, ¼). The electron leaves the cell, and the hole's periodic images are removed by this study's own solution of Komsa and Pasquarello's model, with the layers' calculated optical permittivities. That leaves a lone hole at its nearest interface, with the thick layer on each side going on for ever, and with any layer of under 8.5 Å between them as it is. No layer has free carriers. The defect has the lowest form that a search found near its site, from starts that were built by rule or proposed by learned potentials. It's named as it was built, and its bonds show what it became. Only a few of the added and near atoms have a hole. Most near ones were picked for a bond to an added atom or for the largest change of their potential in our DFT code, so they aren't typical. Each charge has the spin that a search for lower electronic states found in our DFT code, and keeps it with the hole. Of the charges that stayed at the defect, those given are up to three that HSE06 has lowest as the Fermi level crosses the gap of Si₀.₇₅Ge₀.₂₅, with the one at its top, and the neutral one of a bare O vacancy. None under −4 was tried, and those over +4 only for some impurities and added protons. The defect's own images are removed by that model too, with static permittivities, and its cell is lined up with the clean stack at the far atoms. Each binding energy is calculated as a difference from the same line in a gas. A shift uses no measured value. The valence edge of Si₀.₇₅Ge₀.₂₅ is its bulk's, at the layer's middle in the clean stack, in each functional's own bands, and a crystal's includes spin–orbit coupling. Its distance from this cell's last filled level is our DFT code's, with r²SCAN's for PBEsol. A measurement from the Fermi level is higher by that level's height over the edge. Against measurements, this study's HSE06 values (r²SCAN's at metals) were off on average by 0.32 eV (28.4%) in 55 shifts of atoms at interfaces or defects (with the right sign in 50 of the 51 of 0.3 eV or more), 0.33 eV (12.1%) in 16 shifts between layers (with the right sign in 16 of the 16 of 0.3 eV or more) and 0.42 eV (42% of a typical shift of 1 eV) in 38 lines counted from another element's or from a metal's Fermi level. Our marks are 25% with nine right signs in ten for each of the first two groups, and 0.5 eV for the third. By those, the first misses. Without GeO₂'s values, whose miss led us to change Ge's PAW file, the first group was 0.29 eV (26.6%) off, and the first misses. 49 more measured values have no calculated one. A measured peak's assignment to a bonding is itself often inferred, and some were measured on another shell, as Ga's and Ge's 3d. Of the shifts in the first two groups, Ge's 5 were 0.70 eV (39%) off, too small. As a test of the frozen core, HSE06's shifts between gas molecules were set against all-electron ΔSCF in PySCF: Ge 2p was, on average over 4 shifts, 0.04 eV (1%) too large. Each value is one atom's, in one small model, and atoms of one bonding differ by a few tenths of an eV in a glass. The core is frozen but for the hole."], "members": [{"member": "a vacancy of Ge (built at Ge63), 7.7 Å into the Si₀.₇₅Ge₀.₂₅ from interface 1: Ge71, 2.0 Å from the defect's centre, with bonds to three Si", "HSE06": 0.03, "r²SCAN": -0.07}, {"member": "a vacancy of Ge (built at Ge71), 6.3 Å into the Si₀.₇₅Ge₀.₂₅ from interface 1: Ge63, 2.0 Å from the defect's centre, with bonds to three Si", "note": "Going by the potential at this atom in our DFT code's HSE06, a cell of twice the area would add +0.15 eV to its line.", "HSE06": -0.18, "r²SCAN": -0.31, "PBEsol": -0.32}, {"member": "a vacancy of Ge (built at Ge95), 2.1 Å into the Si₀.₇₅Ge₀.₂₅ from interface 1: Ge103, 2.3 Å from the defect's centre, with bonds to four Si", "note": "With the defect in charge 0, a neighbouring Si has moved into the vacant site.", "HSE06": -0.2, "r²SCAN": -0.21, "PBEsol": -0.19}, {"member": "a vacancy of Ge (built at Ge103), 0.5 Å into the Si₀.₇₅Ge₀.₂₅ from interface 1: Ge95, 2.4 Å from the defect's centre, with bonds to four Si", "note": "With the defect in charge 0, O200 lies 2.2 Å from its own site in the clean stack.", "HSE06": 0.17, "r²SCAN": 0.1, "PBEsol": 0.07}], "agreement": {"margin": 0.1, "all methods": {"on_each_member's_sign": {"agree": 2, "disagree": 0, "too_close_to_tell": 2}, "on_each_pair's_order": {"agree": 5, "disagree": 0, "too_close_to_tell": 1}}, "r²SCAN against HSE06": {"on_each_member's_sign": {"agree": 2, "disagree": 0, "too_close_to_tell": 2}, "on_each_pair's_order": {"agree": 5, "disagree": 0, "too_close_to_tell": 1}, "mean_difference": -0.0775, "mean_absolute_difference_as_percent_of_the_mean_size": 53.4, "mean_absolute_difference_in_changes_between_members_as_percent_of_their_mean_size": 29.5}, "PBEsol against HSE06": {"on_each_member's_sign": {"agree": 2, "disagree": 0, "too_close_to_tell": 1}, "on_each_pair's_order": {"agree": 2, "disagree": 0, "too_close_to_tell": 1}, "mean_difference": -0.0767, "mean_absolute_difference_as_percent_of_the_mean_size": 45.5, "mean_absolute_difference_in_changes_between_members_as_percent_of_their_mean_size": 40.5}}}, {"quantity": "the change that the defect makes in an atom's Ge 2p binding energy, in eV, with the defect in charge −1", "methods_and_checks": ["XPS binding energies by ΔSCF in VASP 6.6.1, with plane waves to 420 eV and PAW potentials, in the screened hybrid HSE06, the meta-GGA r²SCAN and the GGA PBEsol, each self-consistent. A binding energy is the total energy with one core electron taken from one atom, less the ground state's, with the atoms held. The valence electrons relax about the hole. The hole is spherical and has no spin, and the other core electrons are frozen, so there are no multiplets, spin–orbit splittings, satellites or widths. The structures were relaxed beforehand in our DFT code's HSE06. The runs have the one k-point (¼, ¼, ¼). The electron leaves the cell, and the hole's periodic images are removed by this study's own solution of Komsa and Pasquarello's model, with the layers' calculated optical permittivities. That leaves a lone hole at its nearest interface, with the thick layer on each side going on for ever, and with any layer of under 8.5 Å between them as it is. No layer has free carriers. The defect has the lowest form that a search found near its site, from starts that were built by rule or proposed by learned potentials. It's named as it was built, and its bonds show what it became. Only a few of the added and near atoms have a hole. Most near ones were picked for a bond to an added atom or for the largest change of their potential in our DFT code, so they aren't typical. Each charge has the spin that a search for lower electronic states found in our DFT code, and keeps it with the hole. Of the charges that stayed at the defect, those given are up to three that HSE06 has lowest as the Fermi level crosses the gap of Si₀.₇₅Ge₀.₂₅, with the one at its top, and the neutral one of a bare O vacancy. None under −4 was tried, and those over +4 only for some impurities and added protons. The defect's own images are removed by that model too, with static permittivities, and its cell is lined up with the clean stack at the far atoms. Each binding energy is calculated as a difference from the same line in a gas. A shift uses no measured value. The valence edge of Si₀.₇₅Ge₀.₂₅ is its bulk's, at the layer's middle in the clean stack, in each functional's own bands, and a crystal's includes spin–orbit coupling. Its distance from this cell's last filled level is our DFT code's, with r²SCAN's for PBEsol. A measurement from the Fermi level is higher by that level's height over the edge. Against measurements, this study's HSE06 values (r²SCAN's at metals) were off on average by 0.32 eV (28.4%) in 55 shifts of atoms at interfaces or defects (with the right sign in 50 of the 51 of 0.3 eV or more), 0.33 eV (12.1%) in 16 shifts between layers (with the right sign in 16 of the 16 of 0.3 eV or more) and 0.42 eV (42% of a typical shift of 1 eV) in 38 lines counted from another element's or from a metal's Fermi level. Our marks are 25% with nine right signs in ten for each of the first two groups, and 0.5 eV for the third. By those, the first misses. Without GeO₂'s values, whose miss led us to change Ge's PAW file, the first group was 0.29 eV (26.6%) off, and the first misses. 49 more measured values have no calculated one. A measured peak's assignment to a bonding is itself often inferred, and some were measured on another shell, as Ga's and Ge's 3d. Of the shifts in the first two groups, Ge's 5 were 0.70 eV (39%) off, too small. As a test of the frozen core, HSE06's shifts between gas molecules were set against all-electron ΔSCF in PySCF: Ge 2p was, on average over 4 shifts, 0.04 eV (1%) too large. Each value is one atom's, in one small model, and atoms of one bonding differ by a few tenths of an eV in a glass. The core is frozen but for the hole."], "members": [{"member": "a vacancy of Ge (built at Ge63), 7.7 Å into the Si₀.₇₅Ge₀.₂₅ from interface 1: Ge71, 2.0 Å from the defect's centre, with bonds to three Si", "note": "With the defect in charge −1, in a cell of twice the area, where it may have relaxed to another form, the potential at these atoms differs by up to 0.52 eV in our DFT code's HSE06.", "HSE06": -0.78, "r²SCAN": -0.79, "PBEsol": -0.71}, {"member": "a vacancy of Ge (built at Ge71), 6.3 Å into the Si₀.₇₅Ge₀.₂₅ from interface 1: Ge63, 2.1 Å from the defect's centre, with bonds to three Si", "HSE06": -0.84, "r²SCAN": -0.85, "PBEsol": -0.75}, {"member": "a vacancy of Ge (built at Ge95), 2.1 Å into the Si₀.₇₅Ge₀.₂₅ from interface 1: Ge103, 2.3 Å from the defect's centre, with bonds to four Si", "note": "With the defect in charge −1, a neighbouring Si has moved into the vacant site.", "HSE06": -0.6, "r²SCAN": -0.58, "PBEsol": -0.51}], "agreement": {"margin": 0.1, "all methods": {"on_each_member's_sign": {"agree": 3, "disagree": 0}, "on_each_pair's_order": {"agree": 2, "disagree": 0, "too_close_to_tell": 1}}, "r²SCAN against HSE06": {"on_each_member's_sign": {"agree": 3, "disagree": 0}, "on_each_pair's_order": {"agree": 2, "disagree": 0, "too_close_to_tell": 1}, "mean_difference": 0.0, "mean_absolute_difference_as_percent_of_the_mean_size": 1.8, "mean_absolute_difference_in_changes_between_members_as_percent_of_their_mean_size": 12.5}, "PBEsol against HSE06": {"on_each_member's_sign": {"agree": 3, "disagree": 0}, "on_each_pair's_order": {"agree": 2, "disagree": 0, "too_close_to_tell": 1}, "mean_difference": 0.0833, "mean_absolute_difference_as_percent_of_the_mean_size": 11.3, "mean_absolute_difference_in_changes_between_members_as_percent_of_their_mean_size": 8.3}}}, {"quantity": "the change that the defect makes in an atom's Ge 2p binding energy, in eV, with the defect in charge −2", "methods_and_checks": ["XPS binding energies by ΔSCF in VASP 6.6.1, with plane waves to 420 eV and PAW potentials, in the screened hybrid HSE06, the meta-GGA r²SCAN and the GGA PBEsol, each self-consistent. A binding energy is the total energy with one core electron taken from one atom, less the ground state's, with the atoms held. The valence electrons relax about the hole. The hole is spherical and has no spin, and the other core electrons are frozen, so there are no multiplets, spin–orbit splittings, satellites or widths. The structures were relaxed beforehand in our DFT code's HSE06. The runs have the one k-point (¼, ¼, ¼). The electron leaves the cell, and the hole's periodic images are removed by this study's own solution of Komsa and Pasquarello's model, with the layers' calculated optical permittivities. That leaves a lone hole at its nearest interface, with the thick layer on each side going on for ever, and with any layer of under 8.5 Å between them as it is. No layer has free carriers. The defect has the lowest form that a search found near its site, from starts that were built by rule or proposed by learned potentials. It's named as it was built, and its bonds show what it became. Only a few of the added and near atoms have a hole. Most near ones were picked for a bond to an added atom or for the largest change of their potential in our DFT code, so they aren't typical. Each charge has the spin that a search for lower electronic states found in our DFT code, and keeps it with the hole. Of the charges that stayed at the defect, those given are up to three that HSE06 has lowest as the Fermi level crosses the gap of Si₀.₇₅Ge₀.₂₅, with the one at its top, and the neutral one of a bare O vacancy. None under −4 was tried, and those over +4 only for some impurities and added protons. The defect's own images are removed by that model too, with static permittivities, and its cell is lined up with the clean stack at the far atoms. Each binding energy is calculated as a difference from the same line in a gas. A shift uses no measured value. The valence edge of Si₀.₇₅Ge₀.₂₅ is its bulk's, at the layer's middle in the clean stack, in each functional's own bands, and a crystal's includes spin–orbit coupling. Its distance from this cell's last filled level is our DFT code's, with r²SCAN's for PBEsol. A measurement from the Fermi level is higher by that level's height over the edge. Against measurements, this study's HSE06 values (r²SCAN's at metals) were off on average by 0.32 eV (28.4%) in 55 shifts of atoms at interfaces or defects (with the right sign in 50 of the 51 of 0.3 eV or more), 0.33 eV (12.1%) in 16 shifts between layers (with the right sign in 16 of the 16 of 0.3 eV or more) and 0.42 eV (42% of a typical shift of 1 eV) in 38 lines counted from another element's or from a metal's Fermi level. Our marks are 25% with nine right signs in ten for each of the first two groups, and 0.5 eV for the third. By those, the first misses. Without GeO₂'s values, whose miss led us to change Ge's PAW file, the first group was 0.29 eV (26.6%) off, and the first misses. 49 more measured values have no calculated one. A measured peak's assignment to a bonding is itself often inferred, and some were measured on another shell, as Ga's and Ge's 3d. Of the shifts in the first two groups, Ge's 5 were 0.70 eV (39%) off, too small. As a test of the frozen core, HSE06's shifts between gas molecules were set against all-electron ΔSCF in PySCF: Ge 2p was, on average over 4 shifts, 0.04 eV (1%) too large. Each value is one atom's, in one small model, and atoms of one bonding differ by a few tenths of an eV in a glass. The core is frozen but for the hole."], "members": [{"member": "a vacancy of Ge (built at Ge63), 7.7 Å into the Si₀.₇₅Ge₀.₂₅ from interface 1: Ge71, 2.1 Å from the defect's centre, with bonds to four Si", "HSE06": -1.06, "r²SCAN": -1.05, "PBEsol": -0.92}, {"member": "a vacancy of Ge (built at Ge71), 6.3 Å into the Si₀.₇₅Ge₀.₂₅ from interface 1: Ge63, 2.1 Å from the defect's centre, with bonds to four Si", "HSE06": -1.09, "r²SCAN": -1.08, "PBEsol": -0.95}], "agreement": {"margin": 0.1, "all methods": {"on_each_member's_sign": {"agree": 2, "disagree": 0}, "on_each_pair's_order": {"agree": 0, "disagree": 0, "too_close_to_tell": 1}}, "r²SCAN against HSE06": {"on_each_member's_sign": {"agree": 2, "disagree": 0}, "on_each_pair's_order": {"agree": 0, "disagree": 0, "too_close_to_tell": 1}, "mean_difference": 0.01, "mean_absolute_difference_as_percent_of_the_mean_size": 0.9, "mean_absolute_difference_in_changes_between_members_as_percent_of_their_mean_size": null}, "PBEsol against HSE06": {"on_each_member's_sign": {"agree": 2, "disagree": 0}, "on_each_pair's_order": {"agree": 0, "disagree": 0, "too_close_to_tell": 1}, "mean_difference": 0.14, "mean_absolute_difference_as_percent_of_the_mean_size": 13.0, "mean_absolute_difference_in_changes_between_members_as_percent_of_their_mean_size": null}}}, {"quantity": "the change that the defect makes in an atom's Si 2p binding energy, in eV, with the defect in charge 0", "methods_and_checks": ["XPS binding energies by ΔSCF in VASP 6.6.1, with plane waves to 420 eV and PAW potentials, in the screened hybrid HSE06, the meta-GGA r²SCAN and the GGA PBEsol, each self-consistent. A binding energy is the total energy with one core electron taken from one atom, less the ground state's, with the atoms held. The valence electrons relax about the hole. The hole is spherical and has no spin, and the other core electrons are frozen, so there are no multiplets, spin–orbit splittings, satellites or widths. The structures were relaxed beforehand in our DFT code's HSE06. The runs have the one k-point (¼, ¼, ¼). The electron leaves the cell, and the hole's periodic images are removed by this study's own solution of Komsa and Pasquarello's model, with the layers' calculated optical permittivities. That leaves a lone hole at its nearest interface, with the thick layer on each side going on for ever, and with any layer of under 8.5 Å between them as it is. No layer has free carriers. The defect has the lowest form that a search found near its site, from starts that were built by rule or proposed by learned potentials. It's named as it was built, and its bonds show what it became. Only a few of the added and near atoms have a hole. Most near ones were picked for a bond to an added atom or for the largest change of their potential in our DFT code, so they aren't typical. Each charge has the spin that a search for lower electronic states found in our DFT code, and keeps it with the hole. Of the charges that stayed at the defect, those given are up to three that HSE06 has lowest as the Fermi level crosses the gap of Si₀.₇₅Ge₀.₂₅, with the one at its top, and the neutral one of a bare O vacancy. None under −4 was tried, and those over +4 only for some impurities and added protons. The defect's own images are removed by that model too, with static permittivities, and its cell is lined up with the clean stack at the far atoms. Each binding energy is calculated as a difference from the same line in a gas, and put on an absolute scale by the measured Si 2p at 107.3 eV in SiH₄ (as given in Ozaki, arXiv:1607.05544, 2016). A shift uses no measured value. The valence edge of Si₀.₇₅Ge₀.₂₅ is its bulk's, at the layer's middle in the clean stack, in each functional's own bands, and a crystal's includes spin–orbit coupling. Its distance from this cell's last filled level is our DFT code's, with r²SCAN's for PBEsol. A measurement from the Fermi level is higher by that level's height over the edge. Against measurements, this study's HSE06 values (r²SCAN's at metals) were off on average by 0.32 eV (28.4%) in 55 shifts of atoms at interfaces or defects (with the right sign in 50 of the 51 of 0.3 eV or more), 0.33 eV (12.1%) in 16 shifts between layers (with the right sign in 16 of the 16 of 0.3 eV or more) and 0.42 eV (42% of a typical shift of 1 eV) in 38 lines counted from another element's or from a metal's Fermi level. Our marks are 25% with nine right signs in ten for each of the first two groups, and 0.5 eV for the third. By those, the first misses. Without GeO₂'s values, whose miss led us to change Ge's PAW file, the first group was 0.29 eV (26.6%) off, and the first misses. 49 more measured values have no calculated one. A measured peak's assignment to a bonding is itself often inferred, and some were measured on another shell, as Ga's and Ge's 3d. Of the shifts in the first two groups, Si's 36 were 0.20 eV (10.8%) off. As a test of the frozen core, HSE06's shifts between gas molecules were set against all-electron ΔSCF in PySCF: Si 2p was, on average over 5 shifts, 0.26 eV (12%) too large. Each value is one atom's, in one small model, and atoms of one bonding differ by a few tenths of an eV in a glass. The core is frozen but for the hole."], "members": [{"member": "a vacancy of Ge (built at Ge63), 7.7 Å into the Si₀.₇₅Ge₀.₂₅ from interface 1: Si64, 3.6 Å from the defect's centre, with bonds to three Si and one Ge", "HSE06": 0.12, "r²SCAN": 0.07, "PBEsol": 0.05}, {"member": "a vacancy of Ge (built at Ge63), 7.7 Å into the Si₀.₇₅Ge₀.₂₅ from interface 1: Si66, 2.1 Å from the defect's centre, with bonds to three Si", "HSE06": 0.03, "r²SCAN": -0.08, "PBEsol": -0.11}, {"member": "a vacancy of Ge (built at Ge71), 6.3 Å into the Si₀.₇₅Ge₀.₂₅ from interface 1: Si66, 3.9 Å from the defect's centre, with bonds to three Si and one Ge", "note": "Going by the potential at this atom in our DFT code's HSE06, a cell of twice the area would add +0.10 eV to its line.", "HSE06": -0.23, "r²SCAN": -0.25, "PBEsol": -0.26}, {"member": "a vacancy of Ge (built at Ge95), 2.1 Å into the Si₀.₇₅Ge₀.₂₅ from interface 1: Si84, 2.1 Å from the defect's centre, with bonds to four Si", "note": "With the defect in charge 0, a neighbouring Si has moved into the vacant site.", "HSE06": -0.45, "r²SCAN": -0.47, "PBEsol": -0.4}, {"member": "a vacancy of Ge (built at Ge103), 0.5 Å into the Si₀.₇₅Ge₀.₂₅ from interface 1: Si96, 2.2 Å from the defect's centre, with bonds to three Si and one Ge", "note": "With the defect in charge 0, O200 lies 2.2 Å from its own site in the clean stack.", "HSE06": 0.34, "r²SCAN": 0.27, "PBEsol": 0.23}], "agreement": {"margin": 0.1, "all methods": {"on_each_member's_sign": {"agree": 3, "disagree": 0, "too_close_to_tell": 2}, "on_each_pair's_order": {"agree": 9, "disagree": 0, "too_close_to_tell": 1}}, "r²SCAN against HSE06": {"on_each_member's_sign": {"agree": 3, "disagree": 0, "too_close_to_tell": 2}, "on_each_pair's_order": {"agree": 9, "disagree": 0, "too_close_to_tell": 1}, "mean_difference": -0.054, "mean_absolute_difference_as_percent_of_the_mean_size": 23.1, "mean_absolute_difference_in_changes_between_members_as_percent_of_their_mean_size": 11.9}, "PBEsol against HSE06": {"on_each_member's_sign": {"agree": 3, "disagree": 0, "too_close_to_tell": 2}, "on_each_pair's_order": {"agree": 9, "disagree": 0, "too_close_to_tell": 1}, "mean_difference": -0.06, "mean_absolute_difference_as_percent_of_the_mean_size": 34.2, "mean_absolute_difference_in_changes_between_members_as_percent_of_their_mean_size": 23.8}}}, {"quantity": "the change that the defect makes in an atom's Si 2p binding energy, in eV, with the defect in charge −1", "methods_and_checks": ["XPS binding energies by ΔSCF in VASP 6.6.1, with plane waves to 420 eV and PAW potentials, in the screened hybrid HSE06, the meta-GGA r²SCAN and the GGA PBEsol, each self-consistent. A binding energy is the total energy with one core electron taken from one atom, less the ground state's, with the atoms held. The valence electrons relax about the hole. The hole is spherical and has no spin, and the other core electrons are frozen, so there are no multiplets, spin–orbit splittings, satellites or widths. The structures were relaxed beforehand in our DFT code's HSE06. The runs have the one k-point (¼, ¼, ¼). The electron leaves the cell, and the hole's periodic images are removed by this study's own solution of Komsa and Pasquarello's model, with the layers' calculated optical permittivities. That leaves a lone hole at its nearest interface, with the thick layer on each side going on for ever, and with any layer of under 8.5 Å between them as it is. No layer has free carriers. The defect has the lowest form that a search found near its site, from starts that were built by rule or proposed by learned potentials. It's named as it was built, and its bonds show what it became. Only a few of the added and near atoms have a hole. Most near ones were picked for a bond to an added atom or for the largest change of their potential in our DFT code, so they aren't typical. Each charge has the spin that a search for lower electronic states found in our DFT code, and keeps it with the hole. Of the charges that stayed at the defect, those given are up to three that HSE06 has lowest as the Fermi level crosses the gap of Si₀.₇₅Ge₀.₂₅, with the one at its top, and the neutral one of a bare O vacancy. None under −4 was tried, and those over +4 only for some impurities and added protons. The defect's own images are removed by that model too, with static permittivities, and its cell is lined up with the clean stack at the far atoms. Each binding energy is calculated as a difference from the same line in a gas, and put on an absolute scale by the measured Si 2p at 107.3 eV in SiH₄ (as given in Ozaki, arXiv:1607.05544, 2016). A shift uses no measured value. The valence edge of Si₀.₇₅Ge₀.₂₅ is its bulk's, at the layer's middle in the clean stack, in each functional's own bands, and a crystal's includes spin–orbit coupling. Its distance from this cell's last filled level is our DFT code's, with r²SCAN's for PBEsol. A measurement from the Fermi level is higher by that level's height over the edge. Against measurements, this study's HSE06 values (r²SCAN's at metals) were off on average by 0.32 eV (28.4%) in 55 shifts of atoms at interfaces or defects (with the right sign in 50 of the 51 of 0.3 eV or more), 0.33 eV (12.1%) in 16 shifts between layers (with the right sign in 16 of the 16 of 0.3 eV or more) and 0.42 eV (42% of a typical shift of 1 eV) in 38 lines counted from another element's or from a metal's Fermi level. Our marks are 25% with nine right signs in ten for each of the first two groups, and 0.5 eV for the third. By those, the first misses. Without GeO₂'s values, whose miss led us to change Ge's PAW file, the first group was 0.29 eV (26.6%) off, and the first misses. 49 more measured values have no calculated one. A measured peak's assignment to a bonding is itself often inferred, and some were measured on another shell, as Ga's and Ge's 3d. Of the shifts in the first two groups, Si's 36 were 0.20 eV (10.8%) off. As a test of the frozen core, HSE06's shifts between gas molecules were set against all-electron ΔSCF in PySCF: Si 2p was, on average over 5 shifts, 0.26 eV (12%) too large. Each value is one atom's, in one small model, and atoms of one bonding differ by a few tenths of an eV in a glass. The core is frozen but for the hole."], "members": [{"member": "a vacancy of Ge (built at Ge63), 7.7 Å into the Si₀.₇₅Ge₀.₂₅ from interface 1: Si64, 3.8 Å from the defect's centre, with bonds to three Si and one Ge", "note": "With the defect in charge −1, in a cell of twice the area, where it may have relaxed to another form, the potential at these atoms differs by up to 0.52 eV in our DFT code's HSE06.", "HSE06": -0.55, "r²SCAN": -0.55, "PBEsol": -0.49}, {"member": "a vacancy of Ge (built at Ge63), 7.7 Å into the Si₀.₇₅Ge₀.₂₅ from interface 1: Si66, 2.0 Å from the defect's centre, with bonds to three Si", "note": "With the defect in charge −1, in a cell of twice the area, where it may have relaxed to another form, the potential at these atoms differs by up to 0.52 eV in our DFT code's HSE06. Going by the potential at this atom in our DFT code's HSE06, a cell of twice the area would add +0.52 eV to its line.", "HSE06": -0.6, "r²SCAN": -0.63, "PBEsol": -0.54}, {"member": "a vacancy of Ge (built at Ge71), 6.3 Å into the Si₀.₇₅Ge₀.₂₅ from interface 1: Si66, 3.9 Å from the defect's centre, with bonds to three Si and one Ge", "note": "Going by the potential at this atom in our DFT code's HSE06, a cell of twice the area would add +0.12 eV to its line.", "HSE06": -0.59, "r²SCAN": -0.58, "PBEsol": -0.51}, {"member": "a vacancy of Ge (built at Ge95), 2.1 Å into the Si₀.₇₅Ge₀.₂₅ from interface 1: Si84, 2.1 Å from the defect's centre, with bonds to four Si", "note": "With the defect in charge −1, a neighbouring Si has moved into the vacant site.", "HSE06": -0.91, "r²SCAN": -0.9, "PBEsol": -0.77}], "agreement": {"margin": 0.1, "all methods": {"on_each_member's_sign": {"agree": 4, "disagree": 0}, "on_each_pair's_order": {"agree": 3, "disagree": 0, "too_close_to_tell": 3}}, "r²SCAN against HSE06": {"on_each_member's_sign": {"agree": 4, "disagree": 0}, "on_each_pair's_order": {"agree": 3, "disagree": 0, "too_close_to_tell": 3}, "mean_difference": -0.0025, "mean_absolute_difference_as_percent_of_the_mean_size": 1.9, "mean_absolute_difference_in_changes_between_members_as_percent_of_their_mean_size": 11.9}, "PBEsol against HSE06": {"on_each_member's_sign": {"agree": 4, "disagree": 0}, "on_each_pair's_order": {"agree": 3, "disagree": 0, "too_close_to_tell": 3}, "mean_difference": 0.085, "mean_absolute_difference_as_percent_of_the_mean_size": 12.8, "mean_absolute_difference_in_changes_between_members_as_percent_of_their_mean_size": 23.9}}}, {"quantity": "the change that the defect makes in an atom's Si 2p binding energy, in eV, with the defect in charge −2", "methods_and_checks": ["XPS binding energies by ΔSCF in VASP 6.6.1, with plane waves to 420 eV and PAW potentials, in the screened hybrid HSE06, the meta-GGA r²SCAN and the GGA PBEsol, each self-consistent. A binding energy is the total energy with one core electron taken from one atom, less the ground state's, with the atoms held. The valence electrons relax about the hole. The hole is spherical and has no spin, and the other core electrons are frozen, so there are no multiplets, spin–orbit splittings, satellites or widths. The structures were relaxed beforehand in our DFT code's HSE06. The runs have the one k-point (¼, ¼, ¼). The electron leaves the cell, and the hole's periodic images are removed by this study's own solution of Komsa and Pasquarello's model, with the layers' calculated optical permittivities. That leaves a lone hole at its nearest interface, with the thick layer on each side going on for ever, and with any layer of under 8.5 Å between them as it is. No layer has free carriers. The defect has the lowest form that a search found near its site, from starts that were built by rule or proposed by learned potentials. It's named as it was built, and its bonds show what it became. Only a few of the added and near atoms have a hole. Most near ones were picked for a bond to an added atom or for the largest change of their potential in our DFT code, so they aren't typical. Each charge has the spin that a search for lower electronic states found in our DFT code, and keeps it with the hole. Of the charges that stayed at the defect, those given are up to three that HSE06 has lowest as the Fermi level crosses the gap of Si₀.₇₅Ge₀.₂₅, with the one at its top, and the neutral one of a bare O vacancy. None under −4 was tried, and those over +4 only for some impurities and added protons. The defect's own images are removed by that model too, with static permittivities, and its cell is lined up with the clean stack at the far atoms. Each binding energy is calculated as a difference from the same line in a gas, and put on an absolute scale by the measured Si 2p at 107.3 eV in SiH₄ (as given in Ozaki, arXiv:1607.05544, 2016). A shift uses no measured value. The valence edge of Si₀.₇₅Ge₀.₂₅ is its bulk's, at the layer's middle in the clean stack, in each functional's own bands, and a crystal's includes spin–orbit coupling. Its distance from this cell's last filled level is our DFT code's, with r²SCAN's for PBEsol. A measurement from the Fermi level is higher by that level's height over the edge. Against measurements, this study's HSE06 values (r²SCAN's at metals) were off on average by 0.32 eV (28.4%) in 55 shifts of atoms at interfaces or defects (with the right sign in 50 of the 51 of 0.3 eV or more), 0.33 eV (12.1%) in 16 shifts between layers (with the right sign in 16 of the 16 of 0.3 eV or more) and 0.42 eV (42% of a typical shift of 1 eV) in 38 lines counted from another element's or from a metal's Fermi level. Our marks are 25% with nine right signs in ten for each of the first two groups, and 0.5 eV for the third. By those, the first misses. Without GeO₂'s values, whose miss led us to change Ge's PAW file, the first group was 0.29 eV (26.6%) off, and the first misses. 49 more measured values have no calculated one. A measured peak's assignment to a bonding is itself often inferred, and some were measured on another shell, as Ga's and Ge's 3d. Of the shifts in the first two groups, Si's 36 were 0.20 eV (10.8%) off. As a test of the frozen core, HSE06's shifts between gas molecules were set against all-electron ΔSCF in PySCF: Si 2p was, on average over 5 shifts, 0.26 eV (12%) too large. Each value is one atom's, in one small model, and atoms of one bonding differ by a few tenths of an eV in a glass. The core is frozen but for the hole."], "members": [{"member": "a vacancy of Ge (built at Ge63), 7.7 Å into the Si₀.₇₅Ge₀.₂₅ from interface 1: Si64, 3.8 Å from the defect's centre, with bonds to three Si and one Ge", "HSE06": -0.79, "r²SCAN": -0.77, "PBEsol": -0.67}, {"member": "a vacancy of Ge (built at Ge63), 7.7 Å into the Si₀.₇₅Ge₀.₂₅ from interface 1: Si66, 2.1 Å from the defect's centre, with bonds to four Si", "HSE06": -0.92, "r²SCAN": -0.92, "PBEsol": -0.79}, {"member": "a vacancy of Ge (built at Ge71), 6.3 Å into the Si₀.₇₅Ge₀.₂₅ from interface 1: Si66, 3.9 Å from the defect's centre, with bonds to three Si and one Ge", "HSE06": -0.84, "r²SCAN": -0.82, "PBEsol": -0.71}, {"member": "a vacancy of Ge (built at Ge71), 6.3 Å into the Si₀.₇₅Ge₀.₂₅ from interface 1: Si80, 2.1 Å from the defect's centre, with bonds to three Si", "note": "Going by the potential at this atom in our DFT code's HSE06, a cell of twice the area would add -0.14 eV to its line.", "HSE06": -1.19, "r²SCAN": -1.17, "PBEsol": -0.98}], "agreement": {"margin": 0.1, "all methods": {"on_each_member's_sign": {"agree": 4, "disagree": 0}, "on_each_pair's_order": {"agree": 4, "disagree": 0, "too_close_to_tell": 2}}, "r²SCAN against HSE06": {"on_each_member's_sign": {"agree": 4, "disagree": 0}, "on_each_pair's_order": {"agree": 4, "disagree": 0, "too_close_to_tell": 2}, "mean_difference": 0.015, "mean_absolute_difference_as_percent_of_the_mean_size": 1.6, "mean_absolute_difference_in_changes_between_members_as_percent_of_their_mean_size": 4.7}, "PBEsol against HSE06": {"on_each_member's_sign": {"agree": 4, "disagree": 0}, "on_each_pair's_order": {"agree": 4, "disagree": 0, "too_close_to_tell": 2}, "mean_difference": 0.147, "mean_absolute_difference_as_percent_of_the_mean_size": 15.8, "mean_absolute_difference_in_changes_between_members_as_percent_of_their_mean_size": 21.1}}}, {"quantity": "the change that the defect makes in an atom's O 1s binding energy, in eV, with the defect in charge 0", "methods_and_checks": ["XPS binding energies by ΔSCF in VASP 6.6.1, with plane waves to 420 eV and PAW potentials, in the screened hybrid HSE06, the meta-GGA r²SCAN and the GGA PBEsol, each self-consistent. A binding energy is the total energy with one core electron taken from one atom, less the ground state's, with the atoms held. The valence electrons relax about the hole. The hole is spherical and has no spin, and the other core electrons are frozen, so there are no multiplets, spin–orbit splittings, satellites or widths. The structures were relaxed beforehand in our DFT code's HSE06. The runs have the one k-point (¼, ¼, ¼). The electron leaves the cell, and the hole's periodic images are removed by this study's own solution of Komsa and Pasquarello's model, with the layers' calculated optical permittivities. That leaves a lone hole at its nearest interface, with the thick layer on each side going on for ever, and with any layer of under 8.5 Å between them as it is. No layer has free carriers. The defect has the lowest form that a search found near its site, from starts that were built by rule or proposed by learned potentials. It's named as it was built, and its bonds show what it became. Only a few of the added and near atoms have a hole. Most near ones were picked for a bond to an added atom or for the largest change of their potential in our DFT code, so they aren't typical. Each charge has the spin that a search for lower electronic states found in our DFT code, and keeps it with the hole. Of the charges that stayed at the defect, those given are up to three that HSE06 has lowest as the Fermi level crosses the gap of Si₀.₇₅Ge₀.₂₅, with the one at its top, and the neutral one of a bare O vacancy. None under −4 was tried, and those over +4 only for some impurities and added protons. The defect's own images are removed by that model too, with static permittivities, and its cell is lined up with the clean stack at the far atoms. Each binding energy is calculated as a difference from the same line in a gas, and put on an absolute scale by the measured O 1s at 539.9 eV in H₂O (as given in Huang, J. Chem. Theory Comput., 20, 7990, 2024). A shift uses no measured value. The valence edge of Si₀.₇₅Ge₀.₂₅ is its bulk's, at the layer's middle in the clean stack, in each functional's own bands, and a crystal's includes spin–orbit coupling. Its distance from this cell's last filled level is our DFT code's, with r²SCAN's for PBEsol. A measurement from the Fermi level is higher by that level's height over the edge. Against measurements, this study's HSE06 values (r²SCAN's at metals) were off on average by 0.32 eV (28.4%) in 55 shifts of atoms at interfaces or defects (with the right sign in 50 of the 51 of 0.3 eV or more), 0.33 eV (12.1%) in 16 shifts between layers (with the right sign in 16 of the 16 of 0.3 eV or more) and 0.42 eV (42% of a typical shift of 1 eV) in 38 lines counted from another element's or from a metal's Fermi level. Our marks are 25% with nine right signs in ten for each of the first two groups, and 0.5 eV for the third. By those, the first misses. Without GeO₂'s values, whose miss led us to change Ge's PAW file, the first group was 0.29 eV (26.6%) off, and the first misses. 49 more measured values have no calculated one. A measured peak's assignment to a bonding is itself often inferred, and some were measured on another shell, as Ga's and Ge's 3d. Of the shifts in the first two groups, O's 12 were 0.50 eV (32.1%) off. As a test of the frozen core, HSE06's shifts between gas molecules were set against all-electron ΔSCF in PySCF: O 1s was, on average over 15 shifts, 0.02 eV (1%) off. Each value is one atom's, in one small model, and atoms of one bonding differ by a few tenths of an eV in a glass. The core is frozen but for the hole."], "members": [{"member": "a vacancy of Ge (built at Ge95), 2.1 Å into the Si₀.₇₅Ge₀.₂₅ from interface 1: O203, 2.4 Å from the defect's centre, with bonds to two Si", "note": "With the defect in charge 0, a neighbouring Si has moved into the vacant site.", "HSE06": -0.81, "r²SCAN": -0.82, "PBEsol": -0.76}, {"member": "a vacancy of Ge (built at Ge103), 0.5 Å into the Si₀.₇₅Ge₀.₂₅ from interface 1: O200, 1.5 Å from the defect's centre, with bonds to two Si", "note": "With the defect in charge 0, O200 lies 2.2 Å from its own site in the clean stack.", "HSE06": 0.22, "r²SCAN": 0.21, "PBEsol": 0.21}], "agreement": {"margin": 0.1, "all methods": {"on_each_member's_sign": {"agree": 2, "disagree": 0}, "on_each_pair's_order": {"agree": 1, "disagree": 0}}, "r²SCAN against HSE06": {"on_each_member's_sign": {"agree": 2, "disagree": 0}, "on_each_pair's_order": {"agree": 1, "disagree": 0}, "mean_difference": -0.01, "mean_absolute_difference_as_percent_of_the_mean_size": 1.9, "mean_absolute_difference_in_changes_between_members_as_percent_of_their_mean_size": 0.0}, "PBEsol against HSE06": {"on_each_member's_sign": {"agree": 2, "disagree": 0}, "on_each_pair's_order": {"agree": 1, "disagree": 0}, "mean_difference": 0.02, "mean_absolute_difference_as_percent_of_the_mean_size": 5.8, "mean_absolute_difference_in_changes_between_members_as_percent_of_their_mean_size": 5.8}}}]}